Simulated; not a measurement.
{"formula": "SrCaRu2O6", "space_group": "Pmc2_1", "property": "band gap", "method": {"name": "HSE06, without phonons or spin–orbit coupling", "program": "The DFT code, with its own PAW data", "known_error": "In our one test on a magnet of a 4d or 5d metal HSE06's gap was about 2 eV wider than the measured one, and in 44 magnetic insulators of 3d metals it missed by 0.7 eV on average."}, "notes": ["The remaining notes are on the crystal's structure and ground state.", "Without a U, r²SCAN can turn an insulating oxide or halide with moments into a metal.", "r²SCAN can give a metal moments that are too large, or that the real one lacks, and can choose the wrong order."], "caution": "Some of these results are doubtful; see the notes after them.", "values": {"band_gap_eV": 0.74, "gap_type": null, "least_direct_gap_eV": null}, "structure": {"cell": {"a": 7.783, "b": 5.461, "c": 5.535}, "sites": [["Sr", "2a", 0, 0.2424, 0], ["Ca", "2b", 0.5, 0.2596, 0.0871], ["Ru", "4c", 0.2547, 0.2485, 0.5374], ["O", "2a", 0, 0.3121, 0.5435], ["O", "2b", 0.5, 0.1644, 0.515], ["O", "4c", 0.2209, 0.043, 0.2457], ["O", "4c", 0.297, 0.4565, 0.8293]], "relaxed_in": "r²SCAN", "starting_structure": "a calculated one from the Materials Project"}, "ground_state": {"method": "r²SCAN", "program": "dft", "energy_above_hull_meV_per_atom": 11, "band_gap_eV": 0.0, "magnetic_order": "ferromagnetic"}, "notes_on_the_results": {"notes": ["By itself the majority spin has a gap of 2.37 eV, and the minority spin one of 0.74.", "The band edges were sought over the whole zone, but the least direct gap wasn't.", "HSE06's state is the lowest that the DFT code found in a search among other orbitals, spin states and valences, in the ground state's cell and magnetic order.", "It lies 5.8 meV per atom below the state that HSE06 reaches without a search, which has no gap.", "Its electrons have less symmetry than the structure, which wasn't relaxed in that state.", "A distortion would probably widen the gap.", "The search can miss a lower state, and doesn't try orders of the charges or orbitals that need a larger cell.", "The gap is from a k-mesh of 64 points, and changes by under 1% on one of 198.", "HSE06 can hold up moments and open a false gap in a compound of a 4d or 5d metal that is really a metal, as many ruthenates and molybdates are.", "The structure was relaxed as a metal's, since r²SCAN leaves it no gap.", "The remaining notes are on the crystal's structure and ground state.", "The ground state leaves out spin–orbit coupling, which is strong on Ru, and can change or remove the moments, and with them the order and any gap."]}, "run_times": {"this_property": ["HSE06 single point (20 atoms, 64 k-points, spin-polarised): 3.0 min on 16 vCPUs (Intel Xeon).", "HSE06 search for a lower state of the electrons (20 atoms, 64 k-points, spin-polarised): 36 min on 16 vCPUs (Intel Xeon).", "HSE06 single point with a search for the band edges (20 atoms, 64 k-points, spin-polarised): 1.9 min on 16 vCPUs (Intel Xeon).", "HSE06 single point with a search for the band edges, on a denser k-mesh (20 atoms, 198 k-points, spin-polarised): 8.9 min on 16 vCPUs (Intel Xeon).", "Together these used 13 vCPU-hours."]}}